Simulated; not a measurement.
{"formula": "Ca2YIrO6", "space_group": "P2_1/c", "property": "phonon spectrum", "method": {"name": "harmonic phonons by finite displacements in r²SCAN", "program": "Our DFT code for the forces and phonopy 4.13 for the interpolation, with our own scripts for the force constants and sums", "known_error": "In our tests of r²SCAN, 11 of 136 crystals with a measured structure had an imaginary mode, and in 7 crystals whose lowest mode was at 20i to 73i cm⁻¹, VASP's lay within 9 cm⁻¹ of it."}, "notes": ["The force constants are from frozen waves at 8 distinct wavevectors, on a superlattice that is at least 11 Å across.", "The electrons are smeared by 0.15 eV, which weakens any anomaly that comes from the Fermi surface.", "The zone's boundary is listed only where a wave doubles the cell.", "The k-points can move a metal's low modes far: in our tests a denser mesh raised one by half in one metal, and made a large imaginary one real in another.", "The spectrum is that of this magnetic state, and weak moments that the real metal lacks could hide an instability.", "The dispersion's lines are in the reciprocal axes of the conventional cell, and run from Γ up to the wave that doubles the primitive cell. A point with * is interpolated, which is least sure for the lowest branches, and can make a real mode imaginary.", "A negative frequency is an imaginary one.", "Wavevectors q are in the reciprocal axes of the conventional cell.", "The values leave out spin–orbit coupling.", "The remaining notes are on the crystal's structure and ground state.", "Without a U, r²SCAN can turn an insulating oxide or halide with moments into a metal.", "The magnetic orders were compared without spin–orbit coupling, which is strong on Ir, and can change which is lowest.", "r²SCAN can give a metal moments that are too large, or that the real one lacks, and can choose the wrong order."], "caution": "Some of these results are doubtful; see the notes after them.", "values": {"has_imaginary_modes": true, "most_imaginary_frequency_cm-1": -186, "most_imaginary_at": "q = (0, 1/2, 1/2)", "highest_frequency_cm-1": 743, "optical_frequencies_at_gamma_cm-1": [89, 98, 119, 122, 137, 139, 141, 145, 159, 163, 169, 183, 189, 191, 192, 210, 211, 213, 218, 231, 236, 236, 246, 263, 278, 278, 285, 287, 303, 304, 310, 319, 343, 344, 351, 355, 360, 375, 393, 396, 401, 405, 417, 422, 427, 438, 505, 524, 540, 549, 556, 567, 573, 577, 581, 680, 743], "frequencies_at_zone_boundary_cm-1": {"q = (0, 1/2, 1/2)": [-186, -186, 87, 87, 102, 102, 116, 116, 118, 118, 130, 130, 146, 146, 177, 177, 184, 184, 201, 201, 202, 202, 221, 221, 230, 230, 247, 247, 272, 272, 282, 282, 310, 310, 328, 328, 354, 354, 356, 356, 374, 374, 388, 388, 400, 400, 411, 411, 439, 439, 477, 477, 569, 569, 588, 588, 589, 589, 724, 724], "q = (1/2, 1/2, 0)": [-65, -65, 93, 93, 107, 107, 120, 120, 122, 122, 125, 125, 148, 148, 165, 165, 175, 175, 189, 189, 207, 207, 223, 223, 236, 236, 254, 254, 257, 257, 276, 276, 325, 325, 334, 334, 356, 356, 363, 363, 369, 369, 383, 383, 399, 399, 437, 437, 445, 445, 539, 539, 558, 558, 580, 580, 582, 582, 693, 693], "q = (0, 1/2, 0)": [43, 43, 80, 80, 106, 106, 118, 118, 127, 127, 148, 148, 161, 161, 165, 165, 174, 174, 185, 185, 214, 214, 227, 227, 237, 237, 259, 259, 273, 273, 280, 280, 310, 310, 328, 328, 340, 340, 367, 367, 382, 382, 392, 392, 403, 403, 417, 417, 440, 440, 499, 499, 558, 558, 572, 572, 594, 594, 718, 718], "q = (1/2, 0, 0)": [54, 66, 83, 88, 107, 110, 118, 126, 131, 136, 137, 139, 140, 171, 175, 180, 184, 186, 193, 197, 201, 213, 214, 222, 225, 242, 248, 268, 281, 282, 292, 292, 315, 318, 323, 344, 345, 349, 352, 372, 379, 381, 391, 392, 393, 398, 427, 436, 443, 450, 499, 516, 574, 574, 582, 587, 589, 590, 722, 723], "q = (1/2, 1/2, 1/2)": [57, 57, 79, 79, 92, 92, 126, 126, 130, 130, 141, 141, 146, 146, 153, 153, 182, 182, 193, 193, 204, 204, 213, 213, 236, 236, 237, 237, 265, 265, 311, 311, 311, 311, 334, 334, 356, 356, 360, 360, 383, 383, 384, 384, 405, 405, 434, 434, 441, 441, 542, 542, 550, 550, 559, 559, 584, 584, 690, 690], "q = (0, 0, 1/2)": [58, 58, 66, 66, 112, 112, 122, 122, 145, 145, 165, 165, 175, 175, 176, 176, 185, 185, 191, 191, 210, 210, 235, 235, 260, 260, 264, 264, 278, 278, 292, 292, 316, 316, 326, 326, 345, 345, 370, 370, 392, 392, 393, 393, 409, 409, 420, 420, 472, 472, 527, 527, 550, 550, 575, 575, 579, 579, 724, 724], "q = (1/2, 0, 1/2)": [77, 77, 89, 89, 114, 114, 121, 121, 132, 132, 134, 134, 161, 161, 176, 176, 191, 191, 202, 202, 218, 218, 227, 227, 239, 239, 260, 260, 277, 277, 295, 295, 316, 316, 336, 336, 349, 349, 367, 367, 373, 373, 395, 395, 421, 421, 431, 431, 452, 452, 524, 524, 554, 554, 576, 576, 592, 592, 719, 719]}, "dispersion_cm-1": {"(ζ, 0, 0)": {"ζ = 0": [0, 0, 0, 89, 98, 119, 122, 137, 139, 141, 145, 159, 163, 169, 183, 189, 191, 192, 210, 211, 213, 218, 231, 236, 236, 246, 263, 278, 278, 285, 287, 303, 304, 310, 319, 343, 344, 351, 355, 360, 375, 393, 396, 401, 405, 417, 422, 427, 438, 505, 524, 540, 549, 556, 567, 573, 577, 581, 680, 743], "ζ = 1/4*": [57, 59, 74, 90, 98, 107, 119, 120, 130, 135, 151, 154, 158, 169, 179, 184, 188, 193, 195, 201, 206, 212, 228, 236, 243, 253, 259, 262, 271, 282, 289, 297, 314, 322, 330, 335, 342, 345, 358, 364, 374, 382, 383, 398, 402, 412, 421, 432, 442, 494, 498, 537, 558, 561, 567, 574, 584, 586, 709, 732], "ζ = 1/2": [54, 66, 83, 88, 107, 110, 118, 126, 131, 136, 137, 139, 140, 171, 175, 180, 184, 186, 193, 197, 201, 213, 214, 222, 225, 242, 248, 268, 281, 282, 292, 292, 315, 318, 323, 344, 345, 349, 352, 372, 379, 381, 391, 392, 393, 398, 427, 436, 443, 450, 499, 516, 574, 574, 582, 587, 589, 590, 722, 723]}, "(0, ζ, 0)": {"ζ = 0": [0, 0, 0, 89, 98, 119, 122, 137, 139, 141, 145, 159, 163, 169, 183, 189, 191, 192, 210, 211, 213, 218, 231, 236, 236, 246, 263, 278, 278, 285, 287, 303, 304, 310, 319, 343, 344, 351, 355, 360, 375, 393, 396, 401, 405, 417, 422, 427, 438, 505, 524, 540, 549, 556, 567, 573, 577, 581, 680, 743], "ζ = 1/4*": [39, 44, 76, 85, 100, 105, 122, 128, 131, 137, 148, 150, 162, 168, 170, 186, 187, 188, 192, 201, 210, 210, 224, 227, 248, 252, 263, 269, 271, 280, 284, 286, 309, 310, 319, 332, 344, 353, 366, 373, 373, 391, 392, 395, 403, 408, 410, 429, 438, 467, 488, 524, 555, 555, 568, 580, 582, 592, 704, 731], "ζ = 1/2": [43, 43, 80, 80, 106, 106, 118, 118, 127, 127, 148, 148, 161, 161, 165, 165, 174, 174, 185, 185, 214, 214, 227, 227, 237, 237, 259, 259, 273, 273, 280, 280, 310, 310, 328, 328, 340, 340, 367, 367, 382, 382, 392, 392, 403, 403, 417, 417, 440, 440, 499, 499, 558, 558, 572, 572, 594, 594, 718, 718]}, "(0, 0, ζ)": {"ζ = 0": [0, 0, 0, 89, 98, 119, 122, 137, 139, 141, 145, 159, 163, 169, 183, 189, 191, 192, 210, 211, 213, 218, 231, 236, 236, 246, 263, 278, 278, 285, 287, 303, 304, 310, 319, 343, 344, 351, 355, 360, 375, 393, 396, 401, 405, 417, 422, 427, 438, 505, 524, 540, 549, 556, 567, 573, 577, 581, 680, 743], "ζ = 1/4*": [30, 34, 65, 80, 89, 110, 121, 137, 139, 156, 156, 158, 165, 172, 181, 184, 187, 190, 195, 201, 212, 219, 231, 234, 248, 252, 266, 272, 280, 283, 283, 300, 311, 313, 321, 336, 343, 352, 358, 370, 380, 387, 398, 402, 407, 415, 418, 430, 436, 508, 510, 545, 545, 558, 565, 572, 577, 582, 698, 739], "ζ = 1/2": [58, 58, 66, 66, 112, 112, 122, 122, 145, 145, 165, 165, 175, 175, 176, 176, 185, 185, 191, 191, 210, 210, 235, 235, 260, 260, 264, 264, 278, 278, 292, 292, 316, 316, 326, 326, 345, 345, 370, 370, 392, 392, 393, 393, 409, 409, 420, 420, 472, 472, 527, 527, 550, 550, 575, 575, 579, 579, 724, 724]}}, "density_of_states": {"bin_width_cm-1": 40, "percent_of_modes": [1, 2, 8, 11, 10, 9, 8, 6, 8, 10, 7, 2, 2, 3, 8, 0, 0, 2, 1], "percent_imaginary": 1.0}, "mean_frequency_cm-1": null, "zero_point_energy_meV_per_atom": null, "vibrational_entropy_J_per_K_mol_atoms": null, "isochoric_heat_capacity_J_per_K_mol_atoms": null}, "structure": {"cell": {"a": 5.552, "b": 5.776, "c": 9.64, "beta": 124.23}, "sites": [["Ca", "4e", 0.2688, 0.0582, 0.7504], ["Y", "2a", 0, 0, 0], ["Ir", "2d", 0.5, 0, 0.5], ["O", "4e", 0.1583, 0.0423, 0.2684], ["O", "4e", 0.2686, 0.6869, 0.0542], ["O", "4e", 0.3811, 0.2161, 0.0617]], "relaxed_in": "r²SCAN", "starting_structure": "a calculated one from the Alexandria database"}, "ground_state": {"method": "r²SCAN", "program": "our DFT code", "energy_above_hull_meV_per_atom": 43, "magnetic_order": "ferromagnetic"}, "notes_on_the_results": {"notes": ["The imaginary modes weren't calculated again with more k-points, although too few can make one where the bands are steep.", "There are imaginary modes at 2 of the 8 wavevectors that were calculated. The lowest calculated mode is 186i cm⁻¹ at q = (0, 1/2, 1/2). It has 72% of its kinetic energy on O and 20% on Ca. O moves furthest. So in r²SCAN the crystal would distort at 0 K, but that functional can invent such a mode in a magnetic metal. In our test it gave a stable ferromagnet (hcp Co) a mode of about 250i cm⁻¹ in two codes, where PBEsol has a real one at 266 cm⁻¹.", "The sums over the modes don't count as values, since they need every mode to be real. With every imaginary mode, which is 1.0% of all, taken as a real one of the same size, the sums over the zone give a mean frequency of 307 cm⁻¹, a zero-point energy of 57.1 meV per atom, and at 298 K an entropy of 22.0 and a heat capacity of 20.3 J/(K·mol of atoms). The lowest gap in the spectrum runs from 608 to 680 cm⁻¹.", "It's calculated as a metal, without LO–TO splitting, so if the real crystal has a gap, the top of each band of modes may be too low.", "The forces are those of its calculated ferromagnetic order at 0 K.", "The remaining notes are on the crystal's structure and ground state.", "Spin–orbit coupling takes the ground state's density of states at the Fermi level from 0.28 to 0.21 per eV per atom.", "By the formula's charges, its Ir has four 5d electrons, and in an octahedron spin–orbit coupling usually leaves such an ion with no moment (J = 0). So the real crystal may well have no moments on Ir, and no order of them. In our tests K₂OsBr₆ and Ba₂YIrO₆ kept their moments even with the coupling, though both are really non-magnetic (Warzanowski et al., doi:10.1103/PhysRevB.108.125120, 2023; and Hammerath et al., arXiv:1707.06027, 2017)."]}, "run_times": {"this_property": ["Our DFT code, r²SCAN single point, 145 runs (spin-polarised): from 36 s (20 atoms, 192 k-points) to 6.9 min (40 atoms, 96 k-points) on 16 vCPUs, summing to 7.7 h.", "phonopy, phonon spectrum and thermal properties from given force constants (20 atoms): 3 s on 4 vCPUs (Intel Xeon).", "phonopy, phonon density of states from given force constants (20 atoms): 2 s on 4 vCPUs (Intel Xeon).", "phonopy, phonon dispersion from given force constants (20 atoms): 1 s on 4 vCPUs (Intel Xeon).", "Together these used 122 vCPU-hours."]}}